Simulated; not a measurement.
{"formula": "ZrFe4B", "space_group": "P6/mmm", "property": "Bader charges", "method": {"name": "r²SCAN, with Bader's analysis of the density", "program": "our DFT code", "known_error": "In our tests on over 100 crystals, our DFT code's and VASP's mean charges of an element differed by 0.01 e in the median, and by about 0.3 e at most, in perchlorates, where our DFT code's match a calculation with all the electrons."}, "notes": ["Sites are numbered by element in the order of the structure's list, and are given only where an element's atoms differ by 0.05 e or more.", "A Bader charge is not an oxidation state: in a salt it's usually smaller, and in an alloy it also counts how the atoms share the space.", "Our own script averages the atoms' charges, and gives any maximum of the density on a bond between two like atoms of a non-metal or metalloid to those atoms.", "Electrons between the atoms, as in an electride, count as an atom's unless the density has a maximum there.", "The remaining notes are on the crystal's structure and ground state.", "r²SCAN puts the magnetic metals Cr, Fe and Co too low in energy beside many of their compounds, so one that has been made can seem unstable, most of all where that element is among its competing phases.", "r²SCAN can give a metal moments that are too large, or that the real one lacks, and can choose the wrong order."], "caution": "The crystal's structure or ground state is in some doubt; see the notes after the results.", "values": {"mean_charges_e": {"Zr": 1.62, "Fe": -0.2, "B": -0.82}, "charges_of_unlike_sites_e": {"Fe1": -0.33, "Fe2": -0.16}, "mean_basin_volumes_Å3": {"Zr": 14.0, "Fe": 12.6, "B": 9.1}}, "structure": {"cell": {"a": 4.924, "c": 7.02}, "sites": [["Zr", "1a", 0, 0, 0], ["Zr", "1b", 0, 0, 0.5], ["Fe", "2c", "1/3", "2/3", 0], ["Fe", "6i", 0.5, 0, 0.2843], ["B", "2d", "1/3", "2/3", 0.5]], "relaxed_in": "r²SCAN", "starting_structure": "a calculated one from the Alexandria database"}, "ground_state": {"method": "r²SCAN", "program": "our DFT code", "energy_above_hull_meV_per_atom": 140, "magnetic_order": "ferrimagnetic", "kind_of_order_is_decided_in_this_method": false}, "notes_on_the_results": {"notes": ["The remaining notes are on the crystal's structure and ground state.", "The magnetic order is undecided, since the lowest states are too close to rank with confidence."]}, "run_times": {"this_property": ["Our DFT code, r²SCAN single point with Bader charges (12 atoms, 800 k-points, spin-polarised): 30 s on 16 vCPUs (AMD EPYC)."]}}